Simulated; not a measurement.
{"formula": "Tl5Ca3Br12", "space_group": "P-62m", "property": "relaxed structure and formation energy", "method": {"name": "r²SCAN+rVV10", "program": "our DFT code"}, "notes": ["A learned potential took the relaxation's first steps, and DFT finished it. No distortion of lower symmetry was looked for, except any that an order of spins or orbitals brings, so the crystal may be unstable against one.", "The values with spin–orbit coupling rest on a further run, with no atom moved. All the others leave it out. In our tests on six compounds, our DFT code and VASP differed by 0.01 eV per atom on average in the coupling's effect on the formation energy.", "The hull is built from a list of measured and predicted phases of these elements, in the same method. Most of those were relaxed by a learned potential and then loosely by DFT, which in a few left the potential's cell as it was.", "Without spin–orbit coupling, which lowers free atoms of Tl, Pb, Bi and Po, the cohesive energy is too high.", "The states at the Fermi level are averaged over about 0.1 eV.", "A label such as Tl1 counts that element's sites, in the structure's order.", "The formation energy is relative to hcp Tl, fcc Ca and solid Br₂.", "Our list of phases has no other structure of this formula, so none was compared."], "caution": "Some of these results are doubtful; see the notes after them.", "structure": {"cell": {"a": 13.18, "c": 4.283}, "sites": [["Tl", "2c", "1/3", "2/3", 0], ["Tl", "3f", 0.2871, 0, 0], ["Ca", "3g", 0.6754, 0, 0.5], ["Br", "3f", 0.5319, 0, 0], ["Br", "3f", 0.825, 0, 0], ["Br", "6k", 0.1977, 0.4511, 0.5]], "relaxed_in": "r²SCAN+rVV10", "before_relaxation": {"source": "a calculated one from the Alexandria database", "space_group": "P-62m", "cell": {"a": 13.467, "c": 4.402}, "sites": [["Tl", "2c", "1/3", "2/3", 0], ["Tl", "3f", 0.2883, 0, 0], ["Ca", "3g", 0.6747, 0, 0.5], ["Br", "3f", 0.5341, 0, 0], ["Br", "3f", 0.8207, 0, 0], ["Br", "6k", 0.1973, 0.4473, 0.5]]}}, "values": {"formation_energy_eV_per_atom": -1.516, "energy_above_hull_meV_per_atom": 30, "cohesive_energy_eV_per_atom": 3.33, "band_gap_eV": 0.0, "states_at_fermi_level_per_eV_per_atom": 0.34, "unenhanced_sommerfeld_coefficient_mJ_per_K2_per_mol_of_atoms": 0.81, "density_g_per_cm3": 5.41, "volume_Å3_per_atom": 32.22, "magnetic_order": "none", "formation_energy_with_spin_orbit_eV_per_atom": -1.472, "band_gap_with_spin_orbit_eV": 0.0, "states_at_fermi_level_with_spin_orbit_per_eV_per_atom": 0.35, "dimensions_of_bonding": 3, "is_polar": false, "nearest_neighbours_Å": {"Ca–Br": 2.86, "Tl–Br": 3.23}, "neighbours": {"Tl1": "9 Br (6 at 3.28 and 3 at 3.83 Å)", "Tl2": "7 Br (5 at 3.23 and 2 at 3.30 Å)", "Ca": "6 Br (2 at 2.86, 2 at 2.89 and 2 at 2.91 Å) [CaBr₆ octahedron, angles 84 to 97°]", "Br1": "2 Ca at 2.86 Å (97° apart) and 3 Tl (1 at 3.23 and 2 at 3.83 Å)", "Br2": "2 Ca at 2.91 Å (95° apart) and 2 Tl at 3.30 Å", "Br3": "1 Ca at 2.89 Å and 4 Tl (2 at 3.23 and 2 at 3.28 Å)"}, "lowest_mixture_of_other_formulas": [{"formula": "TlCaBr3", "space_group": "Cmcm", "share_of_atoms": 0.75, "formation_energy_eV_per_atom": -1.785, "structure_is_from": "the Materials Project"}, {"formula": "Tl2Br3", "space_group": "C2/c", "share_of_atoms": 0.25, "formation_energy_eV_per_atom": -0.826, "structure_is_from": "the Materials Project"}], "energy_above_that_mixture_meV_per_atom": 30}, "notes_on_the_results": {"notes": ["Through its 9 Br, Tl1 shares faces with 5 Tl, edges with 6 Ca, and corners with 9 Tl. Through its 7 Br, Tl2 shares faces with 2 Tl, edges with 2 Tl and 4 Ca, and corners with 6 Tl and 2 Ca. Through its 6 Br, Ca shares edges with 8 Tl and 2 Ca, and corners with 2 Tl.", "No moments survive from a start with parallel spins.", "In our runs, under 1% of the halogen-rich crystals that began from a measured structure were metals without moments. So the real crystal may distort, split its valences or take moments, and have a gap, though HSE06 seldom opened one in such a metal's own structure."], "on_the_method": {"known_error": "On compounds with a large volume per atom in our tests, it missed measured formation enthalpies by 0.06 eV per atom and volumes by 1.7% on average. Its competing phases and elements may have used any of our builds. Put on one zero, their energies agreed within 0.13 meV per atom in nine of ten, but about one magnetic run in fifty ended in another state."}}, "run_times": {"relaxation_and_ground_state": ["The learned potential PET-MAD, first guess at the structure, which DFT may not use (20 atoms): 11 s on 4 vCPUs (AMD EPYC).", "Our DFT code, r²SCAN+rVV10 single point, 2 runs (20 atoms): 31 s (63 k-points, light settings) and 57 s (24 k-points, spin-polarised) on 4 vCPUs (Intel Xeon).", "Our DFT code, r²SCAN+rVV10 single point (20 atoms, 63 k-points, spin-polarised, light settings): 24 s on 16 vCPUs (Intel Xeon).", "Our DFT code, r²SCAN+rVV10 relaxation, 2 runs (20 atoms): 15 s (192 k-points, 2 steps) and 17 s (81 k-points, 7 steps) on 16 vCPUs (AMD EPYC).", "Our DFT code, r²SCAN+rVV10 single point with band energies (20 atoms, 81 k-points, bands at 64 k-points): 52 s on 16 vCPUs (Intel Xeon).", "Our DFT code, r²SCAN+rVV10 single point with density of states (20 atoms, 63 k-points, 504-point k-mesh for the density of states): 18 s on 16 vCPUs (AMD EPYC).", "Our DFT code, r²SCAN+rVV10+SOC single point with density of states (20 atoms, 63 k-points, 504-point k-mesh for the density of states): 75 s on 16 vCPUs (AMD EPYC).", "Together these used 60 vCPU-minutes."]}}